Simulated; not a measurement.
{"formula": "C12H32CaO19", "space_group": "C2", "property": "orbital make-up of the electronic states", "method": {"name": "r²SCAN+rVV10, with Löwdin's projections of the states", "program": "our DFT code", "known_error": "In our tests on 61 crystals, our DFT code and VASP agreed within 0.05 eV on a centre and 1 point on a share nine times in ten, but another choice of orbitals often changes a share by 10 to 60% of itself, and typically moves a centre by 0.1 eV, or by 0.3 for an early metal's d and 0.7 for a metal's p."}, "notes": ["Our DFT code projects the states on free atoms' orbitals, made orthogonal by Löwdin's method, and our own script averages over energy, so counts and shares are approximate.", "A shell's centre is the mean energy of the middle 80% of its filled states, over all its element's atoms, and its marks are the means around their 10% and 90% points. Its count includes its share of the bonds, so a formally empty shell has one too.", "What a shell has below the lowest energy that is counted, as in the 2s bands of N, O and F, is left out, so its count can be short.", "Energies are from the valence-band top, and states are counted down to −12 eV. A shell may have gaps between its marks, so its centre is a mean and needn't be a level. Weight in a distant band can pull a mark far out, and the centre too.", "The shares of the highest filled and the lowest empty state are means over any states that are degenerate with them. Those within 0.3 eV can differ, since a flatter band nearby can outweigh that state.", "The rest of the states lies in shells that aren't named, such as most elements' outer s, or in no orbital, as between the atoms. Most metals' empty p shells aren't projected on, so their neighbours' counts and shares take in part of that weight.", "The empty d shell of Ca is projected on for the shares, and not for the counts.", "The d shell of Ca is wide enough to take in part of the neighbours' states, so its weight in the filled states can be too high.", "The remaining notes are on the crystal's structure and ground state.", "In a crystal of molecules, the gap in r²SCAN+rVV10 was typically 35 to 45% narrower than by G₀W₀ in our tests."], "caution": "The crystal's structure or ground state is in some doubt; see the notes after the results.", "values": {"filled_shells": {"H 1s": {"electrons_per_atom": 0.5, "centre_eV": -5.81, "lower_mark_eV": -9.3, "upper_mark_eV": -1.6}, "C 2p": {"electrons_per_atom": 2.5, "centre_eV": -5.18, "lower_mark_eV": -8.9, "upper_mark_eV": -1.1}, "O 2p": {"electrons_per_atom": 4.8, "centre_eV": -3.52, "lower_mark_eV": -7.8, "upper_mark_eV": -0.7}}, "shares_within_0.3_eV_of_the_valence_band_top_percent": {"O 2p": 66, "C 2p": 26, "H 1s": 5, "the rest": 3}, "shares_within_0.3_eV_of_the_conduction_band_bottom_percent": {"C 2p": 54, "O 2p": 30, "H 1s": 6, "Ca 3d": 2, "the rest": 7}, "shares_of_the_highest_filled_state_percent": {"O 2p": 66, "C 2p": 27, "H 1s": 4, "the rest": 2}, "shares_of_the_lowest_empty_state_percent": {"C 2p": 54, "O 2p": 28, "H 1s": 8, "Ca 3d": 3, "the rest": 7}}, "structure": {"cell": {"a": 12.46, "b": 7.601, "c": 10.568, "beta": 94.82}, "sites": [["Ca", "2a", 0, 0.0105, 0], ["H", "4c", 0.0189, 0.9114, 0.2618], ["H", "4c", 0.0623, 0.2538, 0.3275], ["H", "4c", 0.0506, 0.3938, 0.9583], ["H", "4c", 0.001, 0.6102, 0.6219], ["H", "4c", 0.0854, 0.314, 0.5514], ["H", "4c", 0.0918, 0.5318, 0.7136], ["H", "4c", 0.1076, 0.9215, 0.7743], ["H", "4c", 0.1, 0.4957, 0.2105], ["H", "4c", 0.1199, 0.6739, 0.9744], ["H", "4c", 0.1593, 0.5176, 0.4425], ["H", "4c", 0.1881, 0.1451, 0.354], ["H", "4c", 0.1588, 0.012, 0.5597], ["H", "4c", 0.2012, 0.2136, 0.7095], ["H", "4c", 0.1758, 0.8144, 0.4075], ["H", "4c", 0.2261, 0.2006, 0.9348], ["H", "4c", 0.2187, 0.293, 0.1454], ["C", "4c", 0.1385, 0.2517, 0.3868], ["C", "4c", 0.1968, 0.4252, 0.3798], ["C", "4c", 0.1853, 0.5027, 0.2457], ["C", "4c", 0.2141, 0.7729, 0.1137], ["C", "4c", 0.2165, 0.6979, 0.2477], ["C", "4c", 0.2533, 0.466, 0.8843], ["O", "2a", 0, 0.3202, 0], ["O", "4c", 0.0382, 0.9751, 0.7876], ["O", "4c", 0.0586, 0.5249, 0.6267], ["O", "4c", 0.1207, 0.213, 0.5152], ["O", "4c", 0.1106, 0.7526, 0.0465], ["O", "4c", 0.1538, 0.5023, 0.8703], ["O", "4c", 0.1432, 0.7904, 0.3212], ["O", "4c", 0.173, 0.0793, 0.1039], ["O", "4c", 0.1937, 0.8965, 0.5733], ["O", "4c", 0.2491, 0.4113, 0.162]], "relaxed_in": "r²SCAN+rVV10", "starting_structure": "a measured one from the Crystallography Open Database"}, "ground_state": {"method": "r²SCAN+rVV10", "program": "our DFT code", "energy_above_hull_meV_per_atom": 148, "magnetic_order": "none"}, "notes_on_the_results": {"notes": ["The remaining notes are on the crystal's structure and ground state.", "The crystal's relaxation moved far from the starting structure.", "Started from a learned potential's guess instead, DFT relaxes the crystal into another form, with space group C2 and 7.84 Å³ per atom, which is 5 meV per atom lower, and which the energy above the hull doesn't count."]}, "run_times": {"this_property": ["Our DFT code, r²SCAN+rVV10 single point with density of states, 2 runs (64 atoms, 48 k-points, 486-point k-mesh for the density of states): 2.9 min each on 16 vCPUs (AMD EPYC).", "Of these, the runs added for the analysis of the shells (methods run: r²SCAN+rVV10) used 46 vCPU-minutes.", "Of these, the runs added for the analysis of the band edges (methods run: r²SCAN+rVV10) used 46 vCPU-minutes.", "A calculation may also rest on runs that weren't added for it."]}}